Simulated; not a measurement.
{"step": "HCOOH* → COOH* + H*", "covered_by": "CH2CHCH2*, 3 in the cell, or 2.9 a nm²", "face": "Ir(111)", "about": "Part of a network of reactions for the thermal atomic layer deposition of Ir on itself. The slab was cut from the crystal at rev-vdW-DF2's lattice (a = 3.859 Å), and is 11.1 Å thick, with its lowest 67% of atoms held. In rev-vdW-DF2's tests of this slab with Cl, CO and an adatom, a finer k-mesh than the energies' moved an energy of adsorption by up to 0.02 eV (1.0%), a wider cell (where the site was the same) by 0.05 eV (2.3%), and more held layers by 0.06 eV (2.9%), where the percentages are of those energies' mean size.", "method": "Plane-wave PAW DFT in our DFT code. rev-vdW-DF2 made the structures and vibrations, from starts that learned potentials proposed, and r²SCAN+rVV10, optB88-vdW and RPBE are single points on those structures. optB88-vdW is close kin to rev-vdW-DF2, so their agreement shows little. RPBE has no dispersion, so it binds large fragments too weakly, to the slab and to each other. A star marks what is adsorbed. Energies are electronic, with no zero-point energy unless they say so. PET-MAD ran with D3 dispersion. The slab is Ir96, with its lowest 64 atoms held, in a cell of 1.03 nm² by 27.5 Å, with a dipole correction. Its k-mesh is 2×2 shifted for structures and 3×3 shifted for energies, which are extrapolated from a Gaussian smearing of 0.2 eV. Each energy had a search for lower electronic states. rev-vdW-DF2's also tested for a magnet, and the other methods have spin only where it found one. In a bond or a structure the slab's atoms are marked (s) and the layer's (l), and z is from the slab's highest atom under the layer alone. Atoms count as bonded within 1.22 times the sum of their covalent radii plus 0.1 Å, and hollows of different stacking aren't told apart. Wavenumbers are with the slab held still, so by the reduced mass the stretch of a bond to one of its atoms is too low, by up to about half where that atom is much the lighter. The layer is held still too, so the stretch of a heavy atom's bond to one of its light atoms can be several times too low. The layer's copies are spectators, and whatever the equation names is added to them. Every structure has that same count, which stay whole on the slab but are arranged anew, and its energy is taken against the layer alone, as its own search arranged it, which needn't be the lowest way. What is added can squeeze the spectators into the rest of a small cell, which can cost more than on a wide face at this coverage. Only a metal atom that is added, bare or in a complex, may bond to spectators, and not if one of its ligands is their like. Any other bond to one counts as another species, and so as another step. Whether such a layer would form, or last at a process's temperature, isn't tested here. Each reactant and product is at its lowest found, in a cell of its own with the whole layer.", "the_layer_alone_in_rev-vdW-DF2": {"copies_by_their_bonds": {"C to 1 Ir (×3)": 3}}, "search": "The learned potential PET-MAD began 18 scans and 40 guesses with the bonds half made, tried tops in 96 further arrangements of the spectators, and refined the lowest. DFT tried 3 of its lowest paths, and a lower one may exist. Moves between sites, of the spectators too, are taken to be faster than the step.", "known_errors": ["Against 15 barriers of small molecules on Ru, Rh, Ir and NiAl, derived from measurements (three are those of functionals that match molecular beams, one of them RPBE), the mean absolute error was 0.41 eV (46% of the mean size) in rev-vdW-DF2, 0.50 (55%) in r²SCAN+rVV10, 0.35 (39%) in optB88-vdW and 0.16 (18%) in RPBE. On average rev-vdW-DF2 put the 7 from the gas 0.56 eV (77%) too low, the 5 splittings on the surface 0.29 eV (31%) too low and the 3 recombinations 0.28 eV (22%) too high. In rev-vdW-DF2, 29 differences between them of over 0.2 eV (0.87 on average) were 58% off, and 86% had the right sign. So rev-vdW-DF2 missed our pass mark (0.2 eV and 25%, with differences under 50% off and 85% right in sign). RPBE met it. Trends between faces are barely tested. No measured case had a halogen, a precursor or a large ligand, or was on Mo or a silicide.", "That check is of clean faces. Among spectators only two values were checked, water's binding among O on Ru and CO's barrier to burning among O on Rh (with 0.44 of a layer, against the measured 0.5), and the mean absolute error was 0.18 eV (20% of the mean size) in rev-vdW-DF2, 0.33 (37%) in r²SCAN+rVV10, 0.18 (21%) in optB88-vdW and 0.27 (30%) in RPBE. These are too few for a pass.", "A lower arrangement may exist. A fragment that is no step's reactant has seldom had such a start.", "Of 161 random states and tops on covered faces, a search twice as long from another seed found one lower by over 0.1 eV for 29 (18%), by 1.12 eV at most, and only a higher one for 25. It found one for 1 of the 2 that had none.", "In 14 random cases with no spin in the narrower cells, VASP's r²SCAN+rVV10 gave the saddles' heights over their two ends within 0.008 eV of this program's on average (1.0% of their mean size), and 0.04 eV at worst."], "outcome": "The top is a saddle that was converged on DFT's forces, with a negative curvature along its mode. DFT relaxations from its two sides gave the structures before and after it. Those could stop at 0.05 eV/Å, so either may be a shelf and no true minimum.", "top_above_the_reactants_eV": {"covered": {"rev-vdW-DF2": 0.66, "r²SCAN+rVV10": 0.7, "optB88-vdW": 0.79, "RPBE": 1.06, "range": "0.40 eV, 50% of their mean size (0.13 eV without RPBE)"}, "clean": {"rev-vdW-DF2": 0.65, "r²SCAN+rVV10": 0.65, "optB88-vdW": 0.7, "RPBE": 0.82}}, "top_above_the_free_molecule_eV": {"covered": {"rev-vdW-DF2": 0.02, "r²SCAN+rVV10": -0.16, "optB88-vdW": 0.1, "RPBE": 1.41, "range": "1.57 eV, 372% of their mean size (0.26 eV without RPBE)", "signs": "differ"}, "clean": {"rev-vdW-DF2": -0.09, "r²SCAN+rVV10": -0.31, "optB88-vdW": -0.05, "RPBE": 0.76}}, "top_above_the_products_eV": {"covered": {"rev-vdW-DF2": 1.43, "r²SCAN+rVV10": 1.72, "optB88-vdW": 1.44, "RPBE": 1.44, "range": "0.29 eV, 19% of their mean size (0.29 eV without RPBE)"}, "clean": {"rev-vdW-DF2": 1.35, "r²SCAN+rVV10": 1.52, "optB88-vdW": 1.34, "RPBE": 1.37}}, "reaction_energy_eV": {"covered": {"rev-vdW-DF2": -0.77, "r²SCAN+rVV10": -1.01, "optB88-vdW": -0.65, "RPBE": -0.38, "range": "0.63 eV, 90% of their mean size (0.36 eV without RPBE)", "signs": "agree"}, "clean": {"rev-vdW-DF2": -0.7, "r²SCAN+rVV10": -0.87, "optB88-vdW": -0.64, "RPBE": -0.56}}, "rise_of_the_top_from_the_clean_face_eV": {"rev-vdW-DF2": 0.12, "r²SCAN+rVV10": 0.15, "optB88-vdW": 0.16, "RPBE": 0.64, "range": "0.52 eV, 194% of their mean size (0.04 eV without RPBE)", "signs": "agree"}, "rates": {"about": "By transition-state theory, at kT/h over the highest in free energy of the top and the two sides, with no tunnelling, diffusion or count of equivalent paths. Where two fragments meet, a constant is per site, and is to be multiplied by both coverages. The adsorbate's atoms vibrate harmonically on a rigid slab, with imaginary modes and those under 50 cm⁻¹ raised to that, which understates the entropy of what is loosely bound. They leave out the layer's own vibrations and the entropy of its arrangements.", "°C": [200, 300, 400], "forward": {"rev-vdW-DF2_zero_point_change_to_the_top_eV": -0.06, "rev-vdW-DF2_prefactor_over_the_top_at_300_°C_per_s": "4.1e+11", "log10_rate_constant_per_s": {"rev-vdW-DF2": [5.1, 6.3, 7.1], "r²SCAN+rVV10": [4.7, 5.9, 6.8], "optB88-vdW": [3.8, 5.2, 6.2], "RPBE": [0.9, 2.8, 4.1], "range": [4.2, 3.5, 3.0], "range_without_RPBE": [1.3, 1.1, 0.9]}}, "backward": {"rev-vdW-DF2_zero_point_change_to_the_top_eV": -0.01, "rev-vdW-DF2_prefactor_over_the_top_at_300_°C_per_s": "3.7e+12", "log10_rate_constant_per_s": {"rev-vdW-DF2": [-2.6, 0.0, 1.9], "r²SCAN+rVV10": [-5.6, -2.4, -0.2], "optB88-vdW": [-2.6, 0.0, 1.9], "RPBE": [-2.6, 0.0, 1.9], "range": [3.0, 2.4, 2.1], "range_without_RPBE": [3.0, 2.4, 2.1]}}, "from_the_gas": {"about": "Of an ideal gas that is trapped at every collision, and then either leaves or takes this step, on 15 sites a nm². It assumes a free way to where the path begins, which may be a ready hole in the layer, so the real chance may be orders of magnitude lower.", "collisions_per_site_and_s_at_10_Pa": [12000.0, 11000.0, 10000.0], "log10_chance_per_collision_if_the_way_in_is_free": {"rev-vdW-DF2": [-4.8, -4.7, -4.7], "r²SCAN+rVV10": [-2.8, -3.1, -3.3], "optB88-vdW": [-5.6, -5.4, -5.3], "RPBE": [-19.5, -16.9, -15.0], "range": [16.7, 13.8, 11.7], "range_without_RPBE": [2.8, 2.3, 2.0]}}}, "in_rev-vdW-DF2": {"apart": {"HCOOH*": "O to 1 Ir", "H*": "H to 1 Ir", "COOH*": "O to 1 Ir; C to 1 Ir"}, "along_the_path": {"before": {"eV_against_the_top_on_the_structures_mesh": -0.09, "parting_C2–H3_Å": 1.11, "bonded": "O to 1 Ir; C to 1 Ir"}, "top": {"eV_against_the_top_on_the_structures_mesh": 0.0, "parting_C2–H3_Å": 1.19, "bonded": "O to 1 Ir; C to 1 Ir"}, "after": {"eV_against_the_top_on_the_structures_mesh": -1.08, "parting_C2–H3_Å": 2.63, "bonded": "O to 1 Ir; C to 1 Ir; H to 1 Ir"}}, "at_the_top": {"bonds_to_the_slab_Å": {"O1–Ir(s)": [2.07], "C2–Ir(s)": [2.14]}, "own_bonds_Å": {"O1–C2": 1.34, "C2–H3": 1.19, "C2–O4": 1.4, "O4–H5": 0.98}, "bader_charge_e": -0.48, "bader_charges_e": {"O1": -1.01, "C2": 1.01, "H3": 0.01, "O4": -1.05, "H5": 0.56}, "work_function_eV": {"the_layer_alone": 4.14, "with_it": 4.35}, "wavenumbers_cm-1": "127i 163 179 210 260 348 442 606 869 1046 1081 1146 1268 1920 3580", "to_the_nearest_spectators_Å": ["O1–H(l) 2.33", "O4–H(l) 2.44", "O4–H(l) 2.95"], "structure_Å": "O1 0.00 0.00 1.81; C2 0.22 -1.32 1.77; H3 -0.81 -1.89 1.65; O4 0.86 -1.80 2.90; H5 1.01 -1.03 3.48; Ir(s) -0.32 0.49 -0.17; Ir(s) 1.06 -1.87 -0.12; H(l) 1.63 1.62 2.18; H(l) 2.71 -3.34 2.49; H(l) 3.78 -1.78 2.51"}}, "notes": ["In RPBE the reactant lies above the free molecule at this structure, so barriers and rates from that state mean little there."], "doubts": ["The barrier to getting through the layer from the gas has no estimate here, and may be what limits this step."], "run_times": ["a search for a fragment's layers with the learned potential PET-MAD (152 atoms): 3,305 s on 16 vCPUs (AMD EPYC).", "anneals by molecular dynamics, and relaxations with a learned potential, and not DFT (120 atoms): 92 s on one shared H100.", "relaxations with a learned potential, and not DFT (120 atoms): 2 s on one shared H100.", "rev-vdW-DF2 relaxation of a slab in our DFT code, 5 runs (120 atoms): 122 to 216 s each on 16 vCPUs (AMD EPYC).", "rev-vdW-DF2 single point on a slab in our DFT code, with a search for lower electronic states, 4 runs (120 to 125 atoms): 62 to 1,975 s each on 16 vCPUs (AMD EPYC, Intel Xeon).", "a search for a fragment's poses with the learned potential PET-MAD (101 atoms): 772 s on 16 vCPUs (AMD EPYC).", "a search for a step's saddles with the learned potential PET-MAD, 2 runs (101 to 125 atoms): 1,424 to 2,890 s each on 16 vCPUs (AMD EPYC).", "a search for a fragment's poses among spectators with the learned potential PET-MAD (125 atoms): 786 s on 16 vCPUs (Intel Xeon).", "rev-vdW-DF2 search for a saddle and its ends in our DFT code, with the learned potential PET-MAD choosing the steps (125 atoms): 983 s on 16 vCPUs (AMD EPYC).", "r²SCAN+rVV10 single point on a slab in our DFT code, with a search for lower electronic states, 2 runs (120 to 125 atoms): 332 to 602 s each on 16 vCPUs (AMD EPYC, Intel Xeon).", "optB88-vdW single point on a slab in our DFT code, with a search for lower electronic states, 2 runs (120 to 125 atoms): 81 to 183 s each on 16 vCPUs (AMD EPYC, Intel Xeon).", "RPBE single point on a slab in our DFT code, with a search for lower electronic states, 2 runs (120 to 125 atoms): 95 to 96 s each on 16 vCPUs (AMD EPYC, Intel Xeon).", "rev-vdW-DF2 force constants of an adsorbate by finite differences in our DFT code (125 atoms): 1,493 s on 16 vCPUs (Intel Xeon)."]}